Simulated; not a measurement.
{"formula": "BaAg2MnV2O8", "space_group": "P-3", "property": "electric field gradients and quadrupole couplings", "method": {"name": "r²SCAN+U (U = 1.7 eV on Mn and 1 eV on V)", "program": "dft", "known_error": "In our tests on 74 crystals, none a known magnet or with a U, 83 quadrupole couplings lay typically 10% from the measured ones, but small ones can be far off, and in four salts with nearly degenerate d orbitals Fe's Mössbauer splittings were mostly 1.6 to 3 times too large."}, "notes": ["The gradients are for atoms at rest. Vzz is the tensor's principal value of largest size. A coupling is the size of eQVzz/h, for the isotope's tabulated quadrupole moment Q (Stone, IAEA, INDC(NDS)-0833, 2021). A site's number counts its element's sites in the structure's order.", "The gradients are those of the magnetic state, whose order, uneven filling of the orbitals or slight distortion can give a site a gradient or an asymmetry that the structure's symmetry forbids. Where it makes a site's atoms differ, the largest is given. An NQR line leaves out the hyperfine field of that order, which would split it.", "The remaining notes are on the crystal's structure and ground state.", "In our tests on oxides, the gap in r²SCAN with a U missed measured ones by 0.5 eV on average, and was about as often too wide as too narrow.", "r²SCAN+U can choose the wrong magnetic order, or give one to a crystal that really has none."], "caution": "The crystal's structure or ground state is in some doubt; see the notes after the results.", "structure": {"cell": {"a": 5.556, "c": 7.291}, "sites": [["Ag", "2d", "1/3", "2/3", 0.318], ["Ba", "1a", 0, 0, 0], ["Mn", "1b", 0, 0, 0.5], ["V", "2d", "1/3", "2/3", 0.7547], ["O", "2d", "1/3", "2/3", 0.9846], ["O", "6g", 0.0865, 0.3365, 0.6822]], "relaxed_in": "r²SCAN+U (U = 1.7 eV on Mn and 1 eV on V)", "starting_structure": "a measured one from the Crystallography Open Database"}, "values": {"sites": {"Ag": {"Vzz_1e21_V_per_m2": 6.2, "asymmetry": 0.0}, "Ba": {"Vzz_1e21_V_per_m2": -12.8, "asymmetry": 0.0, "isotope": "137Ba", "quadrupole_coupling_size_MHz": 73.2, "highest_NQR_line_MHz": 36.6}, "Mn": {"Vzz_1e21_V_per_m2": -1.37, "asymmetry": 0.0, "isotope": "55Mn", "quadrupole_coupling_size_MHz": 11.0, "highest_NQR_line_MHz": 3.29}, "V": {"Vzz_1e21_V_per_m2": 0.186, "asymmetry": 0.0, "Vzz_axis": "along c (towards a neighbouring O)", "isotope": "51V", "quadrupole_coupling_size_MHz": 0.234, "highest_NQR_line_MHz": 0.05}, "O1": {"Vzz_1e21_V_per_m2": 2.06, "asymmetry": 0.0, "isotope": "17O", "quadrupole_coupling_size_MHz": 1.27, "highest_NQR_line_MHz": 0.382}, "O2": {"Vzz_1e21_V_per_m2": -2.62, "asymmetry": 0.39, "isotope": "17O", "quadrupole_coupling_size_MHz": 1.62, "highest_NQR_line_MHz": 0.474}}}, "ground_state": {"method": "r²SCAN+U", "program": "dft", "energy_above_hull_meV_per_atom": 8, "magnetic_order": "ferromagnetic", "kind_of_order_is_decided_in_this_method": false}, "notes_on_the_results": {"notes": ["By Löwdin's projections, V's d orbitals hold 3.30 electrons, and dxy + dx²−y² − (dxz + dyz)/2 − dz² is −0.06, with z along the axis of Vzz. These counts move charge from anions to cations, so they compare only between sites with like neighbours, and to about 0.03 electron. A positive imbalance makes Vzz more positive, but uneven p orbitals, which aren't counted, often outweigh it.", "The remaining notes are on the crystal's structure and ground state.", "The magnetic order is undecided, since the lowest states are too close to rank with confidence.", "The gap depends on the order: in r²SCAN+U and on the same k-points, another state, with opposed spins and no net moment, has a gap that is 0.06 eV wider."]}, "run_times": {"this_property": ["r²SCAN+U single point with electric field gradients (14 atoms, 192 k-points, spin-polarised): 15 s on 16 vCPUs (Intel Xeon).", "r²SCAN+U single point (14 atoms, 192 k-points, spin-polarised): 14 s on 16 vCPUs (AMD EPYC).", "Together these used 7.7 vCPU-minutes."]}}